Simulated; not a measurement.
{"material": "amorphous SiO₂/largely crystalline HfO₂ with an oxide layer of 75% P and 25% Zr", "family": "dipole layers between amorphous silica and largely crystalline hafnia", "design": {"dopant": "Zr", "codopant": "P", "share": 75}, "added_cations_1e14_per_cm2": {"P": 5.44, "Zr": 1.81}, "method": "Learned potentials made this structure. NEP89 quenched the two films, and PET-MAD relaxed them, and then, with every mass set to 25 u, melted the middle of the stack at 5000 K, held it at 3200 K for 4.5 ps, cooled it to 1400 K in 9 ps and then to 100 K, and relaxed it. r²SCAN at 500 eV (PAW, Γ point, dipole correction) then relaxed it for up to 12 steps, towards 0.12 eV/Å. Atoms tagged 0 stayed where the potentials put them, and those tagged 2 moved as one body. The undoped stacks' and crystalline oxides' values were calculated beforehand in the DFT code, with the same PAW files. A threshold shift is the vacuum step of a blank, which is the same stack with a layer of HfO₂, less this stack's. In trials with P alone, no chain of bonds joined the silica to the hafnia in 3 of 16 cells. The shift of such a cell is that of two separate faces with the oxide between them, and not of a bonded gate stack.", "check_against_measurements": "This method missed its check: for six elements, differences between mean shifts were 0.32 V off, where 0.25 was allowed and predicting no change gives 0.44. That supports a large change's direction, and not its size. The other quantities are unchecked. No measured shift was compared for P. No measured shift was compared for Zr.", "limits": "There is no silicon channel, gate metal or fixed charge, and the layer was put at the interface by hand. The potentials have no explicit long-range electrostatics. PET-MAD's energies favour large dipoles more than r²SCAN's do, so it probably exaggerates differences between layers. The slab's free faces can set its gap. The melt's height is fixed by an assumed volume for each oxide, which the added thickness mostly repeats.", "note": "This is one small glass. Its step scatters from glass to glass by 0.6 to 1.2 V, depending on the layer, so only the mean of many is a prediction. A state's shares are as the DFT code divides it among the atoms, and another division would give other shares.", "zero_of_the_shifts": "The blank only adds HfO₂ to HfO₂, which should shift nothing, yet its vacuum step lies 0.26 ± 0.05 V from that of the stack with no layer, for an unknown cause. So the zero of these shifts is unsure by about that much, and those from the blank were mostly more negative than the measured ones.", "threshold_shift_of_all_cells_V": {"mean": -0.471, "standard_error": 0.108, "cells": 128, "mean_from_the_stack_with_no_layer": -0.206}, "r2SCAN": {"vacuum_step_hafnia_less_silica_eV": 0.775, "slab_gap_eV": 3.148, "highest_filled_state_shares": {"O": 0.95, "Si": 0.0, "Hf": 0.05, "P": 0.0, "Zr": 0.0}, "lowest_empty_state_shares": {"O": 0.63, "Si": 0.19, "Hf": 0.03, "P": 0.01, "Zr": 0.14}, "threshold_shift_V": -2.6, "largest_force_left_eV_per_angstrom": 0.098, "dopants": {"P": {"effective_coordination_number": 3.92, "oxygen_bond_angstrom": 1.537, "share_of_its_oxygens_on_Si": 0.23, "share_of_its_oxygens_on_Hf": 0.5}, "Zr": {"effective_coordination_number": 3.7, "oxygen_bond_angstrom": 1.964, "share_of_its_oxygens_on_Si": 0.25, "share_of_its_oxygens_on_Hf": 0.5}}, "Si_O_Si_bridges": 44, "oxygens_on_one_Si": 8, "O_O_bonds": 0}, "structure_from_the_learned_potentials": {"cell_angstrom": [10.5, 10.5, 30.0], "elements": "O Si O O O O O O Si Si O O O Si O O O Si O O Si O O O Si Si O Si Si Si Si O O O O O O Si Si O Si O Si O O O O O Si Si O O O Si O O O Si O O Si O Si O O Si Si O O O O O Hf O O O Hf O O O O O O O O O Hf O Hf O O O O O O O Hf O O O O O Hf O Hf O O O Hf O Hf Hf Hf O O O Hf O Hf Hf O O O Hf Hf O Hf O Hf O O Hf O O O Hf O Hf Hf Hf O Hf O O O O P P O O Zr P O O O P P O O O O O P O O O O Zr O O O", "tags": "110000110001111101010001101100011000100010010101110001001001010101101000212111222211222212122122111221111212222212121111211221222122111112122111111111111111111111111111111", "positions_angstrom": [[10.242, 4.269, 11.882], [0.798, 1.069, 9.328], [7.84, 9.416, 5.702], [8.157, 5.403, 7.492], [1.144, 0.239, 5.949], [3.814, 4.537, 5.69], [6.062, 8.897, 10.245], [6.501, 0.979, 9.846], [5.002, 1.686, 6.224], [2.759, 5.348, 6.652], [5.724, 2.92, 5.479], [3.496, 1.188, 11.429], [4.114, 10.317, 9.323], [3.188, 10.336, 10.632], [7.494, 5.209, 11.708], [5.962, 7.375, 12.178], [7.448, 3.324, 9.0], [9.13, 5.345, 11.365], [1.737, 1.59, 8.071], [5.774, 9.542, 16.507], [8.158, 5.497, 5.864], [0.932, 2.723, 5.751], [3.029, 6.828, 6.071], [9.224, 5.166, 9.765], [9.917, 8.349, 11.838], [9.995, 9.21, 8.755], [9.858, 8.641, 10.246], [0.929, 3.178, 11.638], [6.322, 9.556, 6.268], [4.019, 7.942, 6.686], [8.679, 4.283, 8.542], [5.367, 5.769, 10.072], [9.593, 6.761, 11.958], [1.177, 5.092, 6.551], [6.14, 9.698, 7.886], [0.122, 8.522, 5.706], [1.24, 2.634, 13.153], [4.744, 5.787, 8.548], [5.435, 4.437, 5.933], [9.903, 0.354, 8.804], [6.015, 5.874, 11.575], [5.652, 0.36, 5.608], [0.051, 3.935, 6.329], [4.954, 4.124, 14.99], [9.838, 3.474, 7.724], [4.957, 3.058, 10.147], [8.956, 8.503, 7.742], [1.651, 10.43, 10.19], [1.582, 3.564, 14.462], [6.114, 2.4, 9.156], [4.578, 7.365, 8.123], [5.369, 8.294, 5.854], [9.338, 4.465, 5.375], [5.452, 8.82, 11.722], [8.583, 6.984, 5.464], [2.973, 9.179, 6.596], [0.423, 2.189, 10.45], [1.333, 9.26, 6.553], [5.412, 1.902, 7.77], [2.458, 3.615, 11.104], [9.041, 8.372, 6.12], [0.796, 8.749, 12.561], [1.845, 1.586, 6.451], [8.144, 0.965, 13.346], [5.596, 4.886, 7.495], [3.823, 2.741, 11.277], [5.733, 10.153, 9.311], [3.397, 1.702, 6.042], [9.724, 2.663, 16.911], [3.217, 5.222, 8.235], [0.969, 8.95, 8.109], [6.674, 5.241, 5.234], [6.423, 7.77, 24.339], [1.248, 9.769, 20.457], [10.379, 6.031, 24.713], [3.844, 6.134, 21.089], [10.419, 8.021, 20.496], [9.3, 2.516, 21.132], [2.321, 9.527, 24.76], [5.126, 9.519, 24.709], [2.64, 4.272, 22.936], [10.42, 4.283, 22.749], [6.568, 9.179, 20.696], [3.636, 5.513, 17.468], [2.322, 6.022, 24.754], [7.896, 0.773, 22.948], [6.422, 0.77, 24.336], [7.568, 9.524, 24.766], [10.173, 4.351, 20.616], [10.426, 0.774, 22.752], [9.779, 8.313, 18.686], [10.372, 2.534, 24.703], [2.646, 0.772, 22.945], [4.708, 8.547, 14.407], [5.176, 7.764, 22.751], [7.898, 7.777, 22.955], [2.954, 9.36, 19.337], [8.106, 5.461, 16.293], [4.765, 10.356, 18.851], [5.169, 4.269, 22.743], [2.316, 2.526, 24.755], [6.619, 1.468, 19.401], [5.59, 0.341, 20.682], [2.216, 9.424, 17.376], [4.195, 3.745, 16.967], [10.428, 7.788, 22.76], [3.793, 1.99, 20.789], [7.892, 4.278, 22.943], [3.76, 6.021, 23.226], [7.563, 2.524, 24.754], [9.01, 6.027, 23.239], [1.172, 4.276, 24.332], [2.316, 0.785, 16.559], [5.175, 0.766, 22.748], [4.21, 7.716, 19.112], [5.125, 6.015, 24.705], [5.443, 7.53, 20.682], [0.17, 0.445, 16.549], [2.929, 5.968, 19.311], [6.029, 0.841, 17.658], [5.121, 2.522, 24.702], [9.06, 4.502, 18.806], [3.964, 9.494, 21.138], [1.178, 7.777, 24.343], [1.172, 0.776, 24.337], [1.309, 5.132, 20.051], [3.761, 9.523, 23.231], [7.568, 6.02, 24.764], [9.006, 2.527, 23.229], [6.481, 5.885, 20.234], [10.378, 9.535, 24.723], [3.756, 2.523, 23.225], [3.112, 3.472, 18.864], [9.73, 0.996, 18.772], [4.315, 1.608, 16.824], [0.609, 7.984, 17.26], [7.271, 7.032, 17.909], [6.418, 4.271, 24.331], [10.343, 0.772, 20.655], [9.014, 9.527, 23.243], [2.646, 7.775, 22.948], [7.177, 5.104, 18.651], [2.452, 1.081, 18.774], [9.438, 6.175, 21.072], [3.791, 9.13, 11.669], [4.412, 2.948, 12.818], [9.504, 1.177, 17.272], [5.945, 8.757, 15.248], [2.484, 0.056, 14.739], [4.954, 5.27, 12.699], [2.316, 8.816, 13.959], [7.85, 6.998, 16.499], [9.077, 7.786, 16.169], [0.331, 4.428, 14.916], [1.677, 7.621, 19.202], [7.624, 10.125, 13.176], [2.695, 2.276, 19.757], [2.258, 2.83, 15.753], [6.595, 7.32, 15.548], [7.211, 9.39, 14.526], [8.572, 9.099, 12.477], [6.206, 10.053, 12.476], [4.303, 4.247, 13.651], [9.286, 9.593, 21.129], [1.395, 7.923, 15.286], [2.805, 4.61, 13.845], [8.069, 0.776, 16.922], [9.963, 4.635, 16.71], [5.994, 3.772, 17.749], [1.32, 2.46, 20.445], [0.659, 6.004, 17.32]]}, "structure_after_r2SCAN": {"cell_angstrom": [10.5, 10.5, 30.0], "elements": "O Si O O O O O O Si Si O O O Si O O O Si O O Si O O O Si Si O Si Si Si Si O O O O O O Si Si O Si O Si O O O O O Si Si O O O Si O O O Si O O Si O Si O O Si Si O O O O O Hf O O O Hf O O O O O O O O O Hf O Hf O O O O O O O Hf O O O O O Hf O Hf O O O Hf O Hf Hf Hf O O O Hf O Hf Hf O O O Hf Hf O Hf O Hf O O Hf O O O Hf O Hf Hf Hf O Hf O O O O P P O O Zr P O O O P P O O O O O P O O O O Zr O O O", "tags": "110000110001111101010001101100011000100010010101110001001001010101101000212111222211222212122122111221111212222212121111211221222122111112122111111111111111111111111111111", "positions_angstrom": [[10.247, 4.256, 11.847], [0.801, 1.059, 9.327], [7.84, 9.416, 5.702], [8.157, 5.403, 7.492], [1.144, 0.239, 5.949], [3.814, 4.537, 5.69], [6.029, 8.869, 10.232], [6.509, 0.962, 9.829], [5.002, 1.686, 6.224], [2.759, 5.348, 6.652], [5.724, 2.92, 5.479], [3.498, 1.176, 11.387], [4.108, 10.311, 9.295], [3.19, 10.316, 10.613], [7.488, 5.168, 11.686], [6.012, 7.36, 12.138], [7.448, 3.324, 9.0], [9.121, 5.326, 11.361], [1.737, 1.59, 8.071], [5.762, 9.403, 16.42], [8.158, 5.497, 5.864], [0.932, 2.723, 5.751], [3.029, 6.828, 6.071], [9.225, 5.165, 9.755], [9.912, 8.33, 11.822], [9.995, 9.21, 8.755], [9.838, 8.621, 10.224], [0.933, 3.171, 11.601], [6.322, 9.556, 6.268], [4.019, 7.942, 6.686], [8.679, 4.283, 8.542], [5.366, 5.757, 10.058], [9.564, 6.748, 11.939], [1.177, 5.092, 6.551], [6.14, 9.698, 7.886], [0.122, 8.522, 5.706], [1.258, 2.581, 13.079], [4.744, 5.787, 8.548], [5.435, 4.437, 5.933], [9.903, 0.354, 8.804], [6.02, 5.855, 11.566], [5.652, 0.36, 5.608], [0.051, 3.935, 6.329], [4.956, 4.089, 14.924], [9.838, 3.474, 7.724], [4.953, 3.05, 10.114], [8.956, 8.503, 7.742], [1.652, 10.417, 10.17], [1.564, 3.527, 14.393], [6.121, 2.388, 9.157], [4.578, 7.365, 8.123], [5.369, 8.294, 5.854], [9.338, 4.465, 5.375], [5.46, 8.808, 11.739], [8.583, 6.984, 5.464], [2.973, 9.179, 6.596], [0.413, 2.189, 10.415], [1.333, 9.26, 6.553], [5.412, 1.902, 7.77], [2.454, 3.608, 11.038], [9.041, 8.372, 6.12], [0.816, 8.708, 12.479], [1.845, 1.586, 6.451], [8.194, 1.02, 13.176], [5.596, 4.886, 7.495], [3.813, 2.728, 11.236], [5.725, 10.135, 9.317], [3.397, 1.702, 6.042], [9.769, 2.578, 16.81], [3.217, 5.222, 8.235], [0.969, 8.95, 8.109], [6.674, 5.241, 5.234], [6.329, 7.639, 24.178], [1.164, 9.648, 20.296], [10.285, 5.9, 24.552], [3.753, 6.009, 20.912], [10.33, 7.89, 20.345], [9.213, 2.388, 20.951], [2.227, 9.396, 24.599], [5.032, 9.388, 24.548], [2.546, 4.141, 22.775], [10.326, 4.152, 22.588], [6.486, 9.066, 20.527], [3.648, 5.417, 17.338], [2.228, 5.89, 24.593], [7.802, 0.642, 22.787], [6.328, 0.639, 24.175], [7.474, 9.392, 24.605], [10.077, 4.237, 20.464], [10.333, 0.643, 22.591], [9.701, 8.159, 18.516], [10.278, 2.403, 24.542], [2.552, 0.641, 22.784], [4.794, 8.596, 14.19], [5.083, 7.633, 22.59], [7.804, 7.646, 22.794], [2.886, 9.252, 19.196], [8.062, 5.362, 16.021], [4.688, 10.28, 18.697], [5.075, 4.138, 22.582], [2.222, 2.395, 24.594], [6.594, 1.334, 19.274], [5.523, 0.228, 20.538], [2.14, 9.339, 17.23], [4.139, 3.626, 16.876], [10.334, 7.657, 22.599], [3.711, 1.857, 20.628], [7.798, 4.147, 22.782], [3.666, 5.89, 23.065], [7.469, 2.392, 24.593], [8.916, 5.896, 23.078], [1.078, 4.144, 24.172], [2.26, 0.688, 16.438], [5.081, 0.635, 22.587], [4.125, 7.614, 18.949], [5.031, 5.884, 24.544], [5.341, 7.437, 20.532], [0.104, 0.355, 16.326], [2.848, 5.85, 19.156], [5.982, 0.768, 17.536], [5.027, 2.391, 24.541], [8.966, 4.458, 18.618], [3.898, 9.356, 20.974], [1.084, 7.646, 24.182], [1.079, 0.645, 24.176], [1.2, 5.024, 19.864], [3.668, 9.392, 23.07], [7.474, 5.889, 24.603], [8.912, 2.396, 23.068], [6.396, 5.809, 20.016], [10.284, 9.404, 24.562], [3.662, 2.392, 23.064], [3.042, 3.369, 18.732], [9.704, 0.822, 18.583], [4.266, 1.496, 16.673], [0.576, 7.862, 17.143], [7.201, 6.937, 17.637], [6.324, 4.14, 24.17], [10.248, 0.643, 20.505], [8.92, 9.396, 23.082], [2.552, 7.644, 22.787], [7.079, 5.033, 18.448], [2.372, 0.987, 18.608], [9.337, 6.051, 20.906], [3.797, 9.116, 11.636], [4.424, 2.942, 12.754], [9.474, 1.086, 17.101], [5.993, 8.748, 15.107], [2.486, -0.03, 14.614], [4.916, 5.278, 12.654], [2.356, 8.724, 13.87], [7.845, 6.892, 16.26], [9.1, 7.653, 15.971], [0.292, 4.375, 14.787], [1.604, 7.514, 19.043], [7.658, 10.176, 13.099], [2.612, 2.162, 19.61], [2.24, 2.779, 15.66], [6.659, 7.304, 15.244], [7.231, 9.532, 14.484], [8.59, 9.096, 12.463], [6.247, 10.077, 12.391], [4.291, 4.227, 13.604], [9.202, 9.459, 20.952], [1.447, 7.797, 15.168], [2.79, 4.578, 13.774], [8.023, 0.762, 16.734], [9.901, 4.553, 16.595], [5.956, 3.592, 17.612], [1.241, 2.345, 20.29], [0.658, 5.876, 17.173]]}, "run_times": ["melt and quench of 2 cells with the learned potential PET-MAD, 64 runs (171 atoms): 2,041 to 5,690 s each on 4 vCPUs (AMD EPYC, Intel Xeon).", "r²SCAN relaxation, 128 runs (171 atoms): 149 to 889 s each on 16 vCPUs (AMD EPYC, Intel Xeon).", "HSE06 single point, 4 runs (171 atoms): 454 to 640 s each on 16 vCPUs (AMD EPYC, Intel Xeon)."]}